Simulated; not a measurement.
{"formula": "Rb2KWF6", "space_group": "Fm-3m", "property": "effective masses", "method": {"name": "r²SCAN+U without spin–orbit coupling or phonons, as the bare bands' conductivity masses, averaged over each edge's carriers at 300 K", "program": "The DFT code and BoltzTraP2 26.3.1"}, "notes": ["The distance to the next band is the least at one k-point, among the states within 0.1 eV of the edge.", "A density-of-states mass is that of one band with both spins which would hold as many carriers.", "Spin–orbit coupling on its heavy atoms can change the masses markedly.", "The moments are held in their order, which a real crystal may have lost at 300 K. Another order, even of nearly the same energy, can halve or double a heavy mass.", "These masses can depend strongly on the U, and with the same U two codes differed by a quarter in one of our tests. Real carriers in such a crystal may hop as small polarons, which are left out.", "The remaining notes are on the crystal's structure and ground state.", "The gap in r²SCAN+U may be too narrow, but a U on Mo or W can also open a gap in a crystal that is really a metal.", "The magnetic orders were compared without spin–orbit coupling, which is strong on W, and can change which is lowest.", "r²SCAN+U can choose the wrong magnetic order, or give one to a crystal that really has none."], "caution": "Some of these results are doubtful; see the notes after them.", "values": {"electron_mass_mₑ": 0.52, "electron_density_of_states_mass_mₑ": 0.33, "effective_density_of_conduction_states_at_300_K_per_cm3": 4.7e+18, "conduction_bottom_at": "Γ", "distance_to_the_next_conduction_band_of_its_spin_eV": 2.51, "distance_to_the_conduction_bottom_of_the_other_spin_eV": 0.27, "hole_mass_mₑ": 20, "hole_density_of_states_mass_mₑ": 24, "effective_density_of_valence_states_at_300_K_per_cm3": 3e+21, "valence_top_at": "W", "distance_to_the_next_valence_band_of_its_spin_eV": 0.0, "distance_to_the_valence_top_of_the_other_spin_eV": "over 3"}, "structure": {"cell": {"a": 9.1}, "sites": [["Rb", "8c", 0.25, 0.25, 0.25], ["K", "4a", 0, 0, 0], ["W", "4b", 0.5, 0.5, 0.5], ["F", "24e", 0.2726, 0, 0]], "relaxed_in": "r²SCAN+U (U = 3 eV on W)", "starting_structure": "a calculated one from the Alexandria database"}, "ground_state": {"method": "r²SCAN+U", "program": "dft", "energy_above_hull_meV_per_atom": 10, "magnetic_order": "ferromagnetic", "kind_of_order_is_decided_in_this_method": false}, "notes_on_the_results": {"notes": ["Holes, whose edge lies at W: 19.7 mₑ in all directions. Their density-of-states mass, that of one band with both spins which would hold as many carriers as all their valleys do, is 24.4 mₑ. At the edge's own wavevector, the next band of its spin lies 0.06 eV lower. Among the states within 0.1 eV of the edge, that vertical distance falls to zero. The other spin's edge lies about 4.08 eV lower.", "HSE06 puts the valence top at X, so the holes' masses may differ from these.", "The remaining notes are on the crystal's structure and ground state.", "The lowest calculated mixture of competing phases rests on the fitted energy of W, with which that metal's compounds are usually off by 0.1 eV for each of its atoms, and seldom by over 0.3. Alloys and other metal-rich compounds of W are left out in r²SCAN+U, and one of them might lower the mixture.", "The magnetic order is undecided, since the lowest states are too close to rank with confidence.", "The gap depends on the order: in r²SCAN+U and on the same k-points, another state, with opposed spins and no net moment, has a gap that is 0.13 eV wider."], "on_the_method": {"known_error": "We have no test on magnets or on bands as narrow as its holes', whose masses depend strongly on the functional and the U, and whose real carriers often hop as small polarons."}}, "run_times": {"this_property": ["r²SCAN+U single point with band energies, 3 runs (10 atoms, 6×6×6 k-mesh, spin-polarised): from 16 s (bands at 1 k-point) to 26 s (bands at 31 k-points) on 4 vCPUs (Intel Xeon), summing to 63 s.", "r²SCAN+U single point with band energies, 3 runs (10 atoms, 6×6×6 k-mesh, spin-polarised): from 11 s (bands at 89 k-points) to 39 s (bands at 320 k-points) on 16 vCPUs, summing to 84 s.", "BoltzTraP2, band interpolation and Boltzmann transport (10 atoms, 5 bands, 100 irreducible k-points): 5 s on 4 vCPUs (AMD EPYC).", "Together these used 27 vCPU-minutes."]}}